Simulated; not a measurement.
{"property": "energy of a planar fault", "host": "Os", "host_structure": "hcp", "fault": "extrinsic stacking fault on (0 0 0 1)", "series": ["The extrinsic stacking fault on (0 0 0 1) in hcp crystals", "Planar faults in hcp Os"], "definition": "The energy is the excess over the perfect crystal, for each unit of the fault's area.", "method": "r²SCAN, with plane waves and PAW, in a periodic cell of 13 atoms with no vacuum, and one fault in its 28 Å. The stacking defines the structure, so none was searched for. The atoms and the cell relaxed along the normal, keeping the threefold symmetry. The plane waves faded out smoothly about a cutoff of 540 eV, with Gaussian smearing of 0.2 eV, and energies are taken to zero width. It was relaxed on 22×22×2 k-points, and its energy is on 41×41×4. The DFT code's search for lower electronic states ran on each final structure, and included magnetic ones. PBEsol, RPBE and LDA repeated it as single points on r²SCAN's structures, at 330, 330 and 330 eV. The structures were scaled by 0.997 for PBEsol, 1.010 for RPBE and 0.992 for LDA, which brings the pure host to that functional's own volume. There is no spin–orbit coupling, and no vibration or temperature. Neighbours are listed out to 3.26 Å, or to 1.22 times the nearest one's distance if that is more.", "known_errors": "Against measured intrinsic faults in eight fcc metals, three of them from compilations, the median error was 7% (11 mJ/m²) in r²SCAN, 9% in PBEsol and 21% in RPBE. Other stackings weren't checked, nor any hcp metal but Co. Cells half as long again moved 14 faults' energies by 1.2 mJ/m² (0.5%) on average, and at most by 9 (2.5%). A metal's expansion is an estimate, corrected by the finer mesh's stress and a guessed stiffness, and can differ by 0.05 Å from its relaxed structure's.", "fault_energy_mJ_per_m2": {"r2SCAN": 1257, "PBEsol": 1199, "RPBE": 1114, "LDA": 1219}, "agreement": "The methods agree on the sign. They span 143, or 12% of their mean size.", "at_the_fault_r2SCAN": {"energy_for_each_cell_of_the_plane_meV": 509.5, "area_of_that_cell_ang2": 6.49, "on_the_coarser_mesh_mJ_per_m2": 1271, "expansion_along_the_normal_ang": 0.12, "before_relaxing_mJ_per_m2": 1403, "layers_by_cubic_or_hexagonal_stacking": "hhhhhccchhhhh", "nearest_inequivalent_atoms": [{"element": "Os", "height_ang": -4.39, "stacking": "hexagonal", "neighbours_ang": "3 Os at 2.662, 3 Os at 2.690, 6 Os at 2.738", "bader_charge_e": 0.01}, {"element": "Os", "height_ang": -2.22, "stacking": "cubic", "neighbours_ang": "3 Os at 2.690, 3 Os at 2.722, 6 Os at 2.738", "bader_charge_e": 0.0}, {"element": "Os", "height_ang": 0.0, "stacking": "cubic", "neighbours_ang": "6 Os at 2.722, 6 Os at 2.738", "bader_charge_e": -0.01}]}, "perfect_crystal_r2SCAN": {"space_group": "P6_3/mmc (194)", "unstrained_cell_to_which_the_indices_refer": {"a_ang": 2.738, "b_ang": 2.738, "c_ang": 4.318, "alpha": 90.0, "beta": 90.0, "gamma": 120.0}, "bulk_modulus_at_fixed_shape_and_sites_GPa": 427, "atoms": [{"element": "Os", "neighbours_ang": "6 Os at 2.676, 6 Os at 2.738", "bader_charge_e": 0.0}]}, "structure_r2SCAN": {"space_group": "P-3m1 (164)", "cell_ang": [[2.738, 0.0, 0.0], [1.369, 2.371, 0.0], [0.0, 0.0, 28.192]], "atoms_ang": ["Os 0.000 0.000 -0.064", "Os 1.369 0.790 2.093", "Os 0.000 0.000 4.256", "Os 1.369 0.790 6.419", "Os 0.000 0.000 8.560", "Os 1.369 0.790 10.737", "Os 2.738 1.581 12.953", "Os 0.000 0.000 15.168", "Os 1.369 0.790 17.346", "Os 0.000 0.000 19.487", "Os 1.369 0.790 21.650", "Os 0.000 0.000 23.813", "Os 1.369 0.790 25.969"]}, "run_times": ["r²SCAN relaxation of the perfect crystal, in the DFT code (2 atoms): 24 s on 8 vCPUs (AMD EPYC).", "r²SCAN relaxation of a fault, with single points of it and of the perfect crystal, in the DFT code (13 atoms): 424 s on 16 vCPUs (AMD EPYC 9755).", "PBEsol search for the perfect crystal's volume, in the DFT code (2 atoms): 12 s on 8 vCPUs (AMD EPYC).", "PBEsol single points on r²SCAN's structures, in the DFT code (13 atoms): 150 s on 16 vCPUs (Intel Xeon).", "RPBE search for the perfect crystal's volume, in the DFT code (2 atoms): 15 s on 8 vCPUs (AMD EPYC).", "RPBE single points on r²SCAN's structures, in the DFT code (13 atoms): 122 s on 16 vCPUs (AMD EPYC 9755).", "LDA search for the perfect crystal's volume, in the DFT code (2 atoms): 12 s on 8 vCPUs (AMD EPYC).", "LDA single points on r²SCAN's structures, in the DFT code (13 atoms): 64 s on 16 vCPUs (AMD EPYC)."]}